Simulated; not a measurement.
{"formula": "La8RuGa2", "space_group": "C2/m", "property": "electric field gradients and quadrupole couplings", "method": {"name": "r²SCAN", "program": "dft", "known_error": "In our tests on 74 crystals, 83 quadrupole couplings of various elements lay typically 10% from the measured ones, and within 25% four times in five, though small ones can be far off."}, "notes": ["The gradients are for atoms at rest. Vzz is the tensor's principal value of largest size. A coupling is the size of eQVzz/h, for the isotope's tabulated quadrupole moment Q (Stone, IAEA, INDC(NDS)-0833, 2021). A site's number counts its element's sites in the structure's order."], "caution": "Some of these results are doubtful; see the notes after them.", "values": {"sites": {"La1": {"Vzz_1e21_V_per_m2": 4.7, "asymmetry": 0.58, "isotope": "139La", "quadrupole_coupling_size_MHz": 23.4, "highest_NQR_line_MHz": 4.84}, "La2": {"Vzz_1e21_V_per_m2": 9.85, "asymmetry": 0.51, "isotope": "139La", "quadrupole_coupling_size_MHz": 49.0, "highest_NQR_line_MHz": 10.2}, "La3": {"Vzz_1e21_V_per_m2": 3.23, "asymmetry": 0.84, "isotope": "139La", "quadrupole_coupling_size_MHz": 16.1, "highest_NQR_line_MHz": 3.19}, "La4": {"Vzz_1e21_V_per_m2": -8.23, "asymmetry": 0.45, "isotope": "139La", "quadrupole_coupling_size_MHz": 41.0, "highest_NQR_line_MHz": 8.6}, "Ru": {"Vzz_1e21_V_per_m2": 8.84, "asymmetry": 0.31, "isotope": "101Ru", "quadrupole_coupling_size_MHz": 98.4, "highest_NQR_line_MHz": 29.0}, "Ga": {"Vzz_1e21_V_per_m2": -3.72, "asymmetry": 0.58, "Vzz_axis": "along b", "isotope": "69Ga", "quadrupole_coupling_size_MHz": 15.4, "highest_NQR_line_MHz": 8.11}}}, "structure": {"cell": {"a": 18.786, "b": 5.361, "c": 6.902, "beta": 109.96}, "sites": [["La", "4i", 0.0902, 0, 0.4116], ["La", "4i", 0.1541, 0, 0.9318], ["La", "4i", 0.2877, 0, 0.7357], ["La", "4i", 0.491, 0, 0.2123], ["Ru", "2a", 0, 0, 0], ["Ga", "4i", 0.323, 0, 0.3062]], "relaxed_in": "r²SCAN", "starting_structure": "a calculated one from the Alexandria database"}, "ground_state": {"method": "r²SCAN", "program": "dft", "energy_above_hull_meV_per_atom": 53, "magnetic_order": "none"}, "notes_on_the_results": {"notes": ["By Löwdin's projections, Ga's p orbital along the axis of Vzz holds 0.80 electrons, and the two across it 0.79 each on average. These counts move charge from anions to cations, so they compare only between sites with like neighbours, and to about 0.03 electron. In our tests an imbalance of under 0.2 electron followed the gradient poorly.", "At La1, La2, La3, La4 and Ru, a coarser mesh of k-points may change the gradient by up to a quarter, or by 0.04 × 10²¹ V/m² where it is small.", "Where the asymmetry is near 1, Vzz's sign and axis say little."]}, "run_times": {"this_property": ["r²SCAN single point with electric field gradients, 2 runs (11 atoms): 14 s (315 k-points) and 27 s (576 k-points) on 16 vCPUs (AMD EPYC).", "r²SCAN single point (11 atoms, 315 k-points): 20 s on 16 vCPUs (AMD EPYC).", "Together these used 16 vCPU-minutes."]}}